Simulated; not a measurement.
{"formula": "GdPt", "space_group": "Pnma", "property": "relaxed structure and ground state", "method": {"name": "vdW-DF2", "program": "VASP 6.6.1", "in_general": "The crystal is relaxed with density functional theory in VASP, a plane-wave PAW code, using vdW-DF2, a nonlocal van der Waals functional, with spin. DFT starts from a learned potential's guess (PET-MAD or PET-OMat) where that lies near the starting structure, and from the starting structure too where the guess goes far. A few collinear magnetic orders are tried wherever a moment survives, and the relaxation keeps the starting symmetry unless such an order lowers it. All this is at 0 K, for perfectly ordered crystals, without zero-point energy, spin–orbit coupling or a Hubbard U. VASP gives the energies, forces and stresses, and our own optimiser moves the atoms and the cell, with the stress corrected for the finite cutoff."}, "caution": "Some of these results are doubtful; see the notes after them.", "structure": {"cell": {"a": 7.489, "b": 4.582, "c": 5.864}, "sites": [["Gd", "4c", 0.1815, 0.25, 0.1476], ["Pt", "4c", 0.0508, 0.25, 0.6677]], "relaxed_in": "vdW-DF2", "starting_structure": "a measured one from the Crystallography Open Database", "before_relaxation": {"space_group": "Pnma", "cell": {"a": 7.164, "b": 4.458, "c": 5.574}, "sites": [["Gd", "4c", 0.185, 0.25, 0.144], ["Pt", "4c", 0.04, 0.25, 0.653]]}}, "values": {"volume_Å3_per_atom": 25.15, "density_g_per_cm3": 11.63, "formation_energy_eV_per_atom": -1.418, "band_gap_eV": 0.0, "magnetic_order": "antiferromagnetic", "net_spin_moment_μB_per_formula_unit": 0.0, "largest_atomic_spin_moment_μB": 6.92}, "measured": ["Measured at an unlisted temperature: a = 7.164 Å, b = 4.458 Å and c = 5.574 Å (Acta Crystallographica 14, 946, 1961; COD 2310168). The relaxed volume is 13.0% larger. In the measured cell, the relaxed fractional coordinates put every atom within 0.12 Å of its measured place. One Pt atom's 2 nearest Pt in the measured crystal lie at a mean of 2.86 Å, and in the relaxed one the same atoms lie at a mean of 3.11 Å. Either the calculation or the measurement may be at fault, since published coordinates are often much less sure than the cell."], "notes_on_the_results": {"notes": ["Relaxed GdPt: space group Pnma, 8 atoms in the primitive cell, 25.15 Å³ per atom, 11.63 g/cm³", "Neighbours: Gd has 7 Pt at 2.98 to 3.33 Å. Pt has 7 Gd at 2.98 to 3.33 Å and 2 Pt at 3.11 Å. The shortest Gd–Gd distance is 3.86 Å.", "Formation energy: −1.418 eV per atom, from hcp Gd (space group P6_3/mmc, antiferromagnetic in vdW-DF2, unlike the real metal) and fcc Pt (space group Fm-3m).", "Magnetism: undecided, since the lowest states are too close to rank with confidence. One has a net moment of 3.5 μB per formula unit, and the results here are for another, which is antiferromagnetic, with no net moment. Spins are opposed in all of the Gd–Gd pairs at 3.86 Å and in none at 3.93 Å. The spins form alternating (010) layers, 2.3 Å apart. The moments within atomic spheres, whose radii are about 0.4 of each atom's shortest bond and so grow with it, are Gd ±6.92 μB.", "This is the lowest state found from 13 collinear starts. On the structure relaxed from parallel spins, rougher runs with fewer k-points give the states these energies in meV per Gd, by the share of Gd–Gd pairs that are opposed: this order (all at 3.86 Å, none at 3.93 Å, all at 3.95 Å and none at 5.86 Å), −2.7; half at 3.86 Å, all at 3.93 Å, half at 3.95 Å and none at 5.86 Å, −2.1; half at 3.86 Å, half at 3.93 Å, all at 3.95 Å and all at 5.86 Å, −2.0; all at 3.86 Å, all at 3.93 Å, none at 3.95 Å and none at 5.86 Å, −1.7; parallel, 0. With the full k-points, and relaxed only where that promised a gain, this state lies 2.2 meV per Gd below parallel spins. Relaxing this order promised next to no gain, so its structure is the one to which the parallel start relaxed. The list leaves out further states, from −1.6 up.", "Band gap (vdW-DF2): none, so it is a metal. The density of states at the Fermi level, averaged over about 0.1 eV, is 0.83 per eV per atom."]}, "run_times": {"this_calculation": ["VASP, vdW-DF2 single point, 13 runs (8 atoms, spin-polarised): from 77 s (24 k-points, light settings) to 6.3 min (240 k-points) on 16 vCPUs, summing to 51 min.", "VASP, vdW-DF2 single point, 8 runs (16 atoms, spin-polarised, light settings): from 5.2 min (72 k-points) to 8.5 min (75 k-points) on 32 vCPUs, summing to 53 min.", "The learned potential PET-OMat, finite-difference Hessian to precondition DFT's relaxation, 2 runs (8 atoms): 10 to 12 s each on 4 vCPUs.", "VASP, vdW-DF2 relaxation, 2 runs (8 atoms, spin-polarised): 16 min (240 k-points, 4 steps) and 25 min (96 k-points, 6 steps) on 16 vCPUs.", "VASP, vdW-DF2 single point with band energies (8 atoms, 240 k-points, bands at 135 k-points, spin-polarised): 11 min on 16 vCPUs (AMD EPYC).", "Together these used 56 vCPU-hours."]}}